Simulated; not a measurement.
{"formula": "Sr3Fe3NbSi2O14", "space_group": "P321", "property": "shifts of the vibrations at Γ with pressure", "method": {"name": "harmonic modes at Γ, from force constants by displacements in r²SCAN+U, in cells with 2% less and more volume, with the shape and atoms relaxed, in the same magnetic order", "program": "The DFT code, with our own scripts for the modes and their slopes", "known_error": "We haven't tested a magnet's slopes against measurement, but in 14 insulators without moments, half of 62 measured slopes, all under 10 cm⁻¹ per GPa, were met within 0.4."}, "notes": ["A Grüneisen parameter is −d ln ν/d ln V, and a slope is that times the frequency over the bulk modulus, both at zero pressure and 0 K.", "Under 50 cm⁻¹ neither a Grüneisen parameter nor a slope counts as a value, since a small error in the forces can change them much.", "In our tests, two codes' Grüneisen parameters differed by up to 0.15 for lines above 170 cm⁻¹, and mostly by up to 0.4 for those from 90 to 150, and none under 90 was compared. For a line near 90 cm⁻¹ that pressure softens fast, they were −5.9 and −4.4.", "Polar modes are taken at their transverse frequencies.", "The magnetic order lowers the symmetry, and so splits some lines. Their means are given.", "The remaining notes are on the crystal's structure and ground state.", "In our tests on oxides, the gap in r²SCAN with a U missed measured ones by 0.5 eV on average, and was about as often too wide as too narrow.", "r²SCAN+U can choose the wrong magnetic order, or give one to a crystal that really has none."], "caution": "The crystal's structure or ground state is in some doubt; see the notes after the results.", "values": {"highest_mode_slope_cm-1_per_GPa": 3.7, "highest_mode_gruneisen_parameter": 0.36, "least_gruneisen_parameter_of_modes_from_50_cm-1": -0.8, "modes": [{"frequency_cm-1": 43, "symmetry": "A2", "allowed_in": "infrared", "gruneisen_parameter": null, "slope_cm-1_per_GPa": null, "kinetic_energy_and_motion": "O 78%, Sr 18%"}, {"frequency_cm-1": 75, "symmetry": "A2", "allowed_in": "infrared", "gruneisen_parameter": 0.0, "slope_cm-1_per_GPa": 0.0, "kinetic_energy_and_motion": "O 73%"}, {"frequency_cm-1": 85, "symmetry": "E", "allowed_in": "Raman and infrared", "gruneisen_parameter": 1.0, "slope_cm-1_per_GPa": 0.9, "kinetic_energy_and_motion": "Sr 52%, O 26%, Fe 18%"}, {"frequency_cm-1": 95, "symmetry": "E", "allowed_in": "Raman and infrared", "gruneisen_parameter": -0.8, "slope_cm-1_per_GPa": -0.8, "kinetic_energy_and_motion": "Sr 34%, Fe 29%, O 23%"}, {"frequency_cm-1": 115, "symmetry": "E", "allowed_in": "Raman and infrared", "gruneisen_parameter": 0.7, "slope_cm-1_per_GPa": 0.8, "kinetic_energy_and_motion": "Sr 64%, O 19%"}, {"frequency_cm-1": 123, "symmetry": "A1", "allowed_in": "Raman", "gruneisen_parameter": 1.2, "slope_cm-1_per_GPa": 1.6, "kinetic_energy_and_motion": "Sr 74%"}, {"frequency_cm-1": 125, "symmetry": "A2", "allowed_in": "infrared", "gruneisen_parameter": 1.8, "slope_cm-1_per_GPa": 2.3, "kinetic_energy_and_motion": "Sr 74%"}, {"frequency_cm-1": 136, "symmetry": "E", "allowed_in": "Raman and infrared", "gruneisen_parameter": 0.5, "slope_cm-1_per_GPa": 0.8, "kinetic_energy_and_motion": "O 33%, Sr 26%, Fe 24%"}, {"frequency_cm-1": 143, "symmetry": "A2", "allowed_in": "infrared", "gruneisen_parameter": 0.2, "slope_cm-1_per_GPa": 0.3, "kinetic_energy_and_motion": "Sr 39%, Nb 24%, Fe 20%"}, {"frequency_cm-1": 151, "symmetry": "E", "allowed_in": "Raman and infrared", "gruneisen_parameter": 0.4, "slope_cm-1_per_GPa": 0.6, "kinetic_energy_and_motion": "Sr 43%, O 41%"}, {"frequency_cm-1": 181, "symmetry": "A1", "allowed_in": "Raman", "gruneisen_parameter": -0.04, "slope_cm-1_per_GPa": -0.1, "kinetic_energy_and_motion": "O 50%, Fe 23%, Sr 21%"}, {"frequency_cm-1": 181, "symmetry": "E", "allowed_in": "Raman and infrared", "gruneisen_parameter": 1.88, "slope_cm-1_per_GPa": 3.5, "kinetic_energy_and_motion": "O 65%"}, {"frequency_cm-1": 190, "symmetry": "E", "allowed_in": "Raman and infrared", "gruneisen_parameter": 2.24, "slope_cm-1_per_GPa": 4.4, "kinetic_energy_and_motion": "O 52%, Sr 27%"}, {"frequency_cm-1": 191, "symmetry": "A1", "allowed_in": "Raman", "gruneisen_parameter": 1.48, "slope_cm-1_per_GPa": 2.9, "kinetic_energy_and_motion": "O 73%, Si 15%"}, {"frequency_cm-1": 231, "symmetry": "A1", "allowed_in": "Raman", "gruneisen_parameter": 1.23, "slope_cm-1_per_GPa": 3.0, "kinetic_energy_and_motion": "O 85%"}, {"frequency_cm-1": 233, "symmetry": "E", "allowed_in": "Raman and infrared", "gruneisen_parameter": 0.94, "slope_cm-1_per_GPa": 2.3, "kinetic_energy_and_motion": "Fe 64%, O 31%"}, {"frequency_cm-1": 246, "symmetry": "A2", "allowed_in": "infrared", "gruneisen_parameter": 0.67, "slope_cm-1_per_GPa": 1.7, "kinetic_energy_and_motion": "Fe 59%, O 24%"}, {"frequency_cm-1": 252, "symmetry": "E", "allowed_in": "Raman and infrared", "gruneisen_parameter": 0.12, "slope_cm-1_per_GPa": 0.3, "kinetic_energy_and_motion": "O 75%, Fe 24%"}, {"frequency_cm-1": 253, "symmetry": "A2", "allowed_in": "infrared", "gruneisen_parameter": 1.99, "slope_cm-1_per_GPa": 5.2, "kinetic_energy_and_motion": "O 57%, Si 18%, Sr 18%"}, {"frequency_cm-1": 281, "symmetry": "E", "allowed_in": "Raman and infrared", "gruneisen_parameter": 0.07, "slope_cm-1_per_GPa": 0.2, "kinetic_energy_and_motion": "O 75%, Nb 16%"}, {"frequency_cm-1": 300, "symmetry": "E", "allowed_in": "Raman and infrared", "gruneisen_parameter": 0.8, "slope_cm-1_per_GPa": 2.5, "kinetic_energy_and_motion": "O 75%, Fe 15%"}, {"frequency_cm-1": 305, "symmetry": "A2", "allowed_in": "infrared", "gruneisen_parameter": 0.86, "slope_cm-1_per_GPa": 2.7, "kinetic_energy_and_motion": "Nb 39%, Fe 28%, O 28%"}, {"frequency_cm-1": 324, "symmetry": "E", "allowed_in": "Raman and infrared", "gruneisen_parameter": 0.77, "slope_cm-1_per_GPa": 2.6, "kinetic_energy_and_motion": "O 81%"}, {"frequency_cm-1": 344, "symmetry": "A1", "allowed_in": "Raman", "gruneisen_parameter": 0.37, "slope_cm-1_per_GPa": 1.3, "kinetic_energy_and_motion": "O 53%, Fe 43%"}, {"frequency_cm-1": 423, "symmetry": "E", "allowed_in": "Raman and infrared", "gruneisen_parameter": 0.66, "slope_cm-1_per_GPa": 2.9, "kinetic_energy_and_motion": "O 85%; bends SiO₄ groups"}, {"frequency_cm-1": 439, "symmetry": "E", "allowed_in": "Raman and infrared", "gruneisen_parameter": 0.77, "slope_cm-1_per_GPa": 3.5, "kinetic_energy_and_motion": "O 91%; bends SiO₄ groups"}, {"frequency_cm-1": 470, "symmetry": "E", "allowed_in": "Raman and infrared", "gruneisen_parameter": 1.16, "slope_cm-1_per_GPa": 5.6, "kinetic_energy_and_motion": "O 89%"}, {"frequency_cm-1": 499, "symmetry": "A2", "allowed_in": "infrared", "gruneisen_parameter": 1.15, "slope_cm-1_per_GPa": 5.9, "kinetic_energy_and_motion": "O 93%; stretches Nb–O"}, {"frequency_cm-1": 506, "symmetry": "E", "allowed_in": "Raman and infrared", "gruneisen_parameter": 1.19, "slope_cm-1_per_GPa": 6.2, "kinetic_energy_and_motion": "O 77%"}, {"frequency_cm-1": 537, "symmetry": "E", "allowed_in": "Raman and infrared", "gruneisen_parameter": 0.59, "slope_cm-1_per_GPa": 3.3, "kinetic_energy_and_motion": "O 59%, Si 29%; bends SiO₄ groups"}, {"frequency_cm-1": 543, "symmetry": "A2", "allowed_in": "infrared", "gruneisen_parameter": 1.33, "slope_cm-1_per_GPa": 7.5, "kinetic_energy_and_motion": "O 67%, Fe 31%; stretches Fe–O"}, {"frequency_cm-1": 551, "symmetry": "A1", "allowed_in": "Raman", "gruneisen_parameter": 1.51, "slope_cm-1_per_GPa": 8.6, "kinetic_energy_and_motion": "O 96%"}, {"frequency_cm-1": 579, "symmetry": "E", "allowed_in": "Raman and infrared", "gruneisen_parameter": 0.72, "slope_cm-1_per_GPa": 4.4, "kinetic_energy_and_motion": "O 77%"}, {"frequency_cm-1": 588, "symmetry": "A2", "allowed_in": "infrared", "gruneisen_parameter": 0.56, "slope_cm-1_per_GPa": 3.4, "kinetic_energy_and_motion": "O 76%, Si 15%; bends SiO₄ groups"}, {"frequency_cm-1": 592, "symmetry": "A1", "allowed_in": "Raman", "gruneisen_parameter": 0.61, "slope_cm-1_per_GPa": 3.8, "kinetic_energy_and_motion": "O 80%, Si 17%; bends SiO₄ groups"}, {"frequency_cm-1": 609, "symmetry": "E", "allowed_in": "Raman and infrared", "gruneisen_parameter": 0.6, "slope_cm-1_per_GPa": 3.8, "kinetic_energy_and_motion": "O 82%; stretches Fe–O"}, {"frequency_cm-1": 641, "symmetry": "E", "allowed_in": "Raman and infrared", "gruneisen_parameter": 1.05, "slope_cm-1_per_GPa": 7.0, "kinetic_energy_and_motion": "O 88%; stretches Fe–O"}, {"frequency_cm-1": 768, "symmetry": "A1", "allowed_in": "Raman", "gruneisen_parameter": 0.33, "slope_cm-1_per_GPa": 2.6, "kinetic_energy_and_motion": "O 98%; stretches Nb–O and Fe–O"}, {"frequency_cm-1": 845, "symmetry": "E", "allowed_in": "Raman and infrared", "gruneisen_parameter": 0.57, "slope_cm-1_per_GPa": 5.0, "kinetic_energy_and_motion": "O 62%, Si 38%; stretches Si–O antisymmetrically"}, {"frequency_cm-1": 873, "symmetry": "A2", "allowed_in": "infrared", "gruneisen_parameter": 0.44, "slope_cm-1_per_GPa": 4.0, "kinetic_energy_and_motion": "O 98%; stretches Si–O symmetrically"}, {"frequency_cm-1": 878, "symmetry": "A1", "allowed_in": "Raman", "gruneisen_parameter": 0.43, "slope_cm-1_per_GPa": 3.9, "kinetic_energy_and_motion": "O 98%; stretches Si–O symmetrically"}, {"frequency_cm-1": 902, "symmetry": "E", "allowed_in": "Raman and infrared", "gruneisen_parameter": 0.44, "slope_cm-1_per_GPa": 4.1, "kinetic_energy_and_motion": "O 65%, Si 34%; stretches Si–O antisymmetrically"}, {"frequency_cm-1": 979, "symmetry": "A2", "allowed_in": "infrared", "gruneisen_parameter": 0.35, "slope_cm-1_per_GPa": 3.5, "kinetic_energy_and_motion": "O 55%, Si 45%; stretches Si–O antisymmetrically"}, {"frequency_cm-1": 986, "symmetry": "A1", "allowed_in": "Raman", "gruneisen_parameter": 0.36, "slope_cm-1_per_GPa": 3.7, "kinetic_energy_and_motion": "O 56%, Si 44%; stretches Si–O antisymmetrically"}], "bulk_modulus_GPa": 96, "percent_change_of_axes_for_1_percent_of_volume": {"a": 0.4, "c": 0.2}}, "structure": {"cell": {"a": 8.321, "c": 5.141}, "sites": [["Sr", "3e", 0.4302, 0, 0], ["Fe", "3f", 0.7519, 0, 0.5], ["Nb", "1a", 0, 0, 0], ["Si", "2d", "1/3", "2/3", 0.4605], ["O", "2d", "1/3", "2/3", 0.7718], ["O", "6g", 0.0842, 0.2188, 0.7689], ["O", "6g", 0.1669, 0.6923, 0.3289]], "relaxed_in": "r²SCAN+U (U = 2.5 eV on Fe)", "starting_structure": "a calculated one from the Materials Cloud three-dimensional crystals database, as copied in the data set Massive Atomic Diversity"}, "ground_state": {"method": "r²SCAN+U", "program": "dft", "energy_above_hull_meV_per_atom": 13, "magnetic_order": "ferrimagnetic", "kind_of_order_is_decided_in_this_method": false}, "notes_on_the_results": {"notes": ["A separate calculation of its harmonic spectrum, by frozen waves, found no imaginary mode at its own wavevectors.", "The remaining notes are on the crystal's structure and ground state.", "The magnetic order is undecided, since most of the net moment is that of Fe spins, alone or in chains or layers, on which the other spins' couplings largely cancel, and no order was obtained that differs only in that these alternate.", "A non-collinear magnetic order, of which none was calculated, is likely to be lower.", "In its magnetic order, a distortion shifts atoms by up to 0.02 Å, which is averaged out in the structure that is given."]}, "run_times": {"this_property": ["r²SCAN+U relaxation in a fixed cell, 7 runs (23 atoms, 120 k-points, spin-polarised): from 44 s (4 steps) to 1.9 min (6 steps) on 16 vCPUs (AMD EPYC), summing to 8.8 min.", "r²SCAN+U finite-difference Γ-point phonons with their ground state, 3 runs (23 atoms, 32 k-points, spin-polarised): 8.9 to 10 min each on 16 vCPUs (AMD EPYC), summing to 29 min.", "Together these used 10 vCPU-hours."]}}